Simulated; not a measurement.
{"formula": "Cu2HgSiSe3S", "space_group": "Cm", "property": "Seebeck coefficient against doping and temperature", "of": {"carriers": "electrons"}, "method": {"name": "Boltzmann equation at a constant relaxation time, on HSE06's bands with spin–orbit coupling, as our own script fitted them to its levels and r²SCAN's", "program": "The DFT code and BoltzTraP2 26.3.1", "known_error": "In our tests on 16 doped crystals with gaps under 1 eV in r²SCAN, it missed 66 measured coefficients by 20 μV/K in the median, and nine in ten by under 70."}, "notes": ["BoltzTraP2 interpolated the bands from 597 k-points that symmetry leaves distinct, and misses further points near the edges by about 1 meV.", "Each mass is that of one parabolic band with as many electrons and the same conductivity or Seebeck coefficient.", "The values without an axis are for grains of all orientations side by side. In so low a symmetry the axes are the conductivity's principal ones, which are found anew at each doping and temperature.", "While one sign of carrier conducts, the coefficient depends on how the relaxation time changes with energy, and not on its length. The second set of values has scattering in proportion to the density of states, which in doped crystals missed measurements by more, nearly always falling short, and sometimes had the wrong sign.", "Doping only moves the Fermi level in the static crystal's bands, which is crude at 10²¹ per cm³. Phonon drag and polarons are left out, and whether the crystal can be so doped or so heated isn't calculated.", "The remaining notes are on the crystal's structure and ground state.", "r²SCAN puts Cu's and Ag's filled d levels too high, so such a compound's gap is typically 0.6 to 1.1 eV too narrow, and can close."], "caution": "Some of these results are doubtful; see the notes after them.", "structure": {"cell": {"a": 8.026, "b": 8.051, "c": 6.669, "beta": 126.51}, "sites": [["Cu", "4b", 0, 0.2351, 0], ["Hg", "2a", 0.501, 0, 0.4883], ["Si", "2a", 1.0006, 0, 0.4774], ["Se", "2a", 0.6435, 0, 0.2122], ["Se", "4b", 0.1289, 0.2204, 0.7511], ["S", "2a", 0.0912, 0, 0.2314]], "relaxed_in": "r²SCAN", "starting_structure": "a calculated one from the Open Quantum Materials Database"}, "values": {"net_doping_per_cm3": [1e+18, 1e+19, 1e+20, 1e+21], "seebeck_coefficient_microvolt_per_K": {"300 K": [-247, -91, -36, null], "600 K": [-341, -163, -77, null], "900 K": [-410, -226, -119, null]}, "seebeck_coefficient_with_scattering_by_density_of_states_microvolt_per_K": {"300 K": [-196, -51, 17, null], "600 K": [-279, -104, 9, null], "900 K": [-332, -146, -9, null]}, "seebeck_coefficient_by_axis_microvolt_per_K": {"best conducting": {"300 K": [-248, -92, -36, null], "600 K": [-343, -165, -81, null], "900 K": [-413, -230, -126, null]}, "second": {"300 K": [-248, -92, -40, null], "600 K": [-344, -166, -85, null], "900 K": [-415, -233, -130, null]}, "third": {"300 K": [-244, -88, -28, null], "600 K": [-335, -157, -58, null], "900 K": [-397, -212, -88, null]}}, "conductivity_over_relaxation_time_1e18_per_ohm_m_s": {"300 K": [0.18, 1.6, 11, null], "600 K": [0.16, 1.5, 11, null], "900 K": [0.15, 1.4, 10, null]}, "conductivity_over_relaxation_time_by_axis_1e18_per_ohm_m_s": {"best conducting": {"300 K": [0.21, 1.9, 13, null], "600 K": [0.19, 1.8, 13, null], "900 K": [0.17, 1.6, 13, null]}, "second": {"300 K": [0.18, 1.7, 12, null], "600 K": [0.17, 1.6, 12, null], "900 K": [0.15, 1.5, 12, null]}, "third": {"300 K": [0.16, 1.4, 8.0, null], "600 K": [0.14, 1.2, 7.6, null], "900 K": [0.12, 1.1, 6.9, null]}}, "undoped_seebeck_coefficient_microvolt_per_K": {"600 K": -501, "900 K": -359}, "undoped_seebeck_coefficient_with_scattering_by_density_of_states_microvolt_per_K": {"600 K": -873, "900 K": -580}, "undoped_seebeck_coefficient_by_axis_microvolt_per_K": {"best conducting": {"600 K": -279, "900 K": -414}, "second": {"600 K": -610, "900 K": -275}, "third": {"600 K": -683, "900 K": -398}}, "undoped_conductivity_over_relaxation_time_1e18_per_ohm_m_s": {"600 K": 0.00013, "900 K": 0.0084}, "undoped_conductivity_over_relaxation_time_by_axis_1e18_per_ohm_m_s": {"best conducting": {"600 K": 0.00015, "900 K": 0.0094}, "second": {"600 K": 0.00015, "900 K": 0.0092}, "third": {"600 K": 0.0001, "900 K": 0.0066}}, "undoped_carriers_of_each_sign_per_cm3": {"600 K": 640000000000000.0, "900 K": 4.6e+16}, "fermi_level_above_the_conduction_band_bottom_eV": {"300 K": [0.0, 0.1, 0.39, null], "600 K": [-0.07, 0.08, 0.37, null], "900 K": [-0.17, 0.03, 0.33, null]}, "conductivity_mass_in_electron_masses": {"300 K": [0.15, 0.17, 0.25, null], "600 K": [0.17, 0.18, 0.26, null], "900 K": [0.19, 0.2, 0.27, null]}, "seebeck_mass_in_electron_masses": {"300 K": [0.14, 0.15, 0.26, null], "600 K": [0.15, 0.16, 0.29, null], "900 K": [0.17, 0.19, 0.32, null]}, "highest_power_factor_over_relaxation_time_1e10_W_per_m_K2_s": {"300 K": 3.2, "600 K": 12, "900 K": 24}, "doping_at_that_power_factor_per_cm3": {"300 K": 2e+20, "600 K": 2e+20, "900 K": 3e+20}, "seebeck_coefficient_at_that_power_factor_microvolt_per_K": {"300 K": -41, "600 K": -74, "900 K": -101}, "with_a_coefficient_of_at_least_100_microvolt_per_K": {"highest_power_factor_over_relaxation_time_1e10_W_per_m_K2_s": {"300 K": 1.5, "600 K": 4.3}, "doping_at_that_power_factor_per_cm3": {"300 K": 4e+18, "600 K": 3e+19}, "seebeck_coefficient_at_that_power_factor_microvolt_per_K": {"300 K": -136, "600 K": -100}}, "gap_of_these_bands_eV": 1.05}, "ground_state": {"method": "r²SCAN", "program": "dft", "energy_above_hull_meV_per_atom": 11, "magnetic_order": "none"}, "notes_on_the_results": {"notes": ["The bands are r²SCAN's, corrected by a fit to HSE06's own levels at 52 k-points. Near the edges the fit misses a point that is left out of it by about 13 meV, on average.", "The bands have a gap of 1.05 eV, against a gap of 0.35 eV in r²SCAN with spin–orbit coupling.", "Within 0.3 eV of their bottom, the conduction bands have minima at Γ (one valley). Near the valence band's top the fit misses one of HSE06's own levels by 55 meV.", "The undoped values hang on the gap, and the coefficient above all on the assumption that electrons and holes have the same relaxation time. At 600 and 900 K they hold only for a perfect crystal, since a real one's defects can outnumber so few carriers. At 600 K the coefficient can be tens of μV/K off, since the sums count no state over 18 kT from the Fermi level. At 300 K the gap is too wide for the sums to give them.", "A null Seebeck coefficient at one doping is where the Fermi level would lie over 0.5 eV beyond the gap, which wasn't calculated.", "The highest power factor is sought among the dopings of 10¹⁷ to 10²¹ per cm³ that give the coefficient the carriers' own sign, and leave the Fermi level within 0.5 eV of the gap. At 300, 600 and 900 K it is still rising at one of those limits. At 300 and 600 K its coefficient is under 100 μV/K in size, so the carriers' own conduction of heat would leave a poor thermoelectric."]}, "run_times": {"this_property": ["r²SCAN+SOC single point with band energies, 9 runs (8 atoms, 5×5×5 k-mesh): from 20 s (bands at 20 k-points) to 78 s (bands at 125 k-points) on 16 vCPUs (AMD EPYC), summing to 6.8 min.", "Gaussian-process model of a hybrid's correction to the bands, 4 runs: 3 to 4 s each on 4 vCPUs (Intel Xeon), summing to 15 s.", "HSE06+SOC single point with band energies, 3 runs (8 atoms, 3×3×3 k-mesh, light settings): from 2.5 min (bands at 12 k-points) to 4.4 min (bands at 18 k-points) on 16 vCPUs (AMD EPYC), summing to 9.3 min.", "BoltzTraP2, band interpolation and Boltzmann transport (8 atoms, 10 bands, 597 irreducible k-points): 29 s on 4 vCPUs (Intel Xeon).", "BoltzTraP2, band interpolation and search for valleys (8 atoms, 10 bands, 597 irreducible k-points): 27 s on 4 vCPUs (Intel Xeon).", "Together these used 4.4 vCPU-hours."]}}